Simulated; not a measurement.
{"formula": "PdPt3Cu2", "space_group": "P-3m1", "property": "electric field gradients and quadrupole couplings", "method": {"name": "r²SCAN", "program": "dft", "known_error": "In our tests on 74 crystals, none a known magnet or with a U, 83 quadrupole couplings lay typically 10% from the measured ones, but small ones can be far off, and in four salts with nearly degenerate d orbitals Fe's Mössbauer splittings were mostly 1.6 to 3 times too large."}, "notes": ["Spin–orbit coupling is left out, which can move the gradients at and beside Pt. In our tests it moved some heavy elements' by next to nothing, and Bi's in Bi₂Se₃ by over half.", "The gradients are those of the magnetic state, whose order, uneven filling of the orbitals or slight distortion can give a site a gradient or an asymmetry that the structure's symmetry forbids."], "caution": "Some of these results are doubtful; see the notes after them.", "structure": {"cell": {"a": 2.727, "c": 13.155}, "sites": [["Pd", "1a", 0, 0, 0], ["Pt", "1b", 0, 0, 0.5], ["Pt", "2d", "1/3", "2/3", 0.1785], ["Cu", "2d", "1/3", "2/3", 0.6614]], "relaxed_in": "r²SCAN", "starting_structure": "a calculated one from the Open Quantum Materials Database"}, "values": {"sites": null}, "ground_state": {"method": "r²SCAN", "program": "dft", "energy_above_hull_meV_per_atom": 7, "magnetic_order": "ferromagnetic", "kind_of_order_is_decided_in_this_method": false}, "notes_on_the_results": {"notes": ["The gradients are for atoms at rest. Vzz is the tensor's principal value of largest size, in 10²¹ V/m², and η its asymmetry. A site's number counts its element's sites in the structure's order. None is given as a value, since a gradient at Pt didn't settle.", "The gradient at Pt1 didn't settle, since its Vzz of about +2.19 changes by 0.63 on a coarser mesh of k-points.", "At Pt2, Vzz = −2.32 along c and η = 0.", "By Löwdin's projections, Pt2's d orbitals hold 9.02 electrons, and dxy + dx²−y² − (dxz + dyz)/2 − dz² is −0.26, with z along the axis of Vzz. These counts move charge from anions to cations, so they compare only between sites with like neighbours, and to about 0.03 electron. A positive imbalance makes Vzz more positive, but uneven p orbitals, which aren't counted, often outweigh it.", "Vzz at other sites: Pd −1.47, Cu −2.21.", "At another element's site that isn't called unsure, a coarser mesh of k-points may change the gradient by up to a quarter, or by 0.04 × 10²¹ V/m² where it is small.", "The remaining notes are on the crystal's structure and ground state.", "The magnetic order is undecided, since the lowest states are too close to rank with confidence. DFT often gives a metal weak moments that the real one lacks, so this one's may not be real."]}, "run_times": {"this_property": ["r²SCAN single point with electric field gradients, 2 runs (6 atoms, spin-polarised, 800 eV cutoff): 49 s (2,304 k-points) and 2.1 min (4,500 k-points) on 16 vCPUs (AMD EPYC).", "r²SCAN single point (6 atoms, 1,296 k-points, spin-polarised): 69 s on 4 vCPUs (AMD EPYC).", "Together these used 52 vCPU-minutes."]}}